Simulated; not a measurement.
{"formula": "Bi14Mo5O36", "space_group": "C2", "property": "point defect", "of": {"defect": "interstitial O"}, "method": {"name": "HSE06 supercell at one k-point, with the atoms held where r²SCAN left them after a search in PBEsol, and corrected for its size", "program": "VASP 6.6.1, with our DFT code for the band gap and the permittivities, and pydefect 0.10.1 for the correction", "known_error": "This sort of defect wasn't checked systematically, but donors' levels deeper than 0.1 eV were 0.3 eV from measured ones on average, and anion vacancies' 0.5 eV."}, "notes": ["Charges from 0 to −2 were calculated, in a supercell of 110 atoms whose images lie 10.4 Å apart. There, at one mean-value k-point, away from Γ, VASP relaxed nine defect structures with PBEsol, and then, with r²SCAN, the best at each charge that the defect held. A relaxation stops, often at its first step in the second functional, once it is predicted to gain under 4 meV more in the first or 8 meV in the second, and that gain is counted. One that runs out of steps may have up to 50 meV left. The size correction (after Kumagai and Oba) uses a static permittivity of 28 to 43 by axis.", "Only its likeliest places were calculated, so a lower one may have been missed. Only the nearest neighbours are listed, so longer bonds may be left out.", "In such a compound of Bi and Mo, HSE06's gap may be too wide as well as too narrow, and the levels' depths err with it."], "values": {"host_band_gap_eV": 3.64, "stable_charges": [0, -2], "further_charges_may_be_stable": true, "transition_levels": [{"charges": "0/-2", "above_valence_band_eV": 1.22, "below_conduction_band_eV": 2.41}]}, "structure": {"cell": {"a": 34.482, "b": 5.665, "c": 8.664, "beta": 99.48}, "sites": [["Bi", "4c", 0.0263, 0, 0.327], ["Bi", "4c", 0.0518, 0.5, 0.6067], ["Bi", "4c", 0.1049, 0.4772, 0.2676], ["Bi", "4c", 0.1301, 0.9735, 0.557], ["Bi", "4c", 0.1805, 0.0077, 0.2252], ["Bi", "4c", 0.2101, 0.5616, 0.5322], ["Bi", "4c", 0.2414, 0.0032, 0.8111], ["Mo", "2a", 0, 0.4906, 0], ["Mo", "4c", 0.0813, 0.9862, 0.94], ["Mo", "4c", 0.1611, 0.5157, 0.9007], ["O", "2b", 0, 0.2136, 0.5], ["O", "2b", 0, 0.7106, 0.5], ["O", "4c", 0.0137, 0.3199, 0.8451], ["O", "4c", 0.0393, 0.6707, 0.0896], ["O", "4c", 0.0451, 0.8552, 0.7942], ["O", "4c", 0.0683, 0.1389, 0.1049], ["O", "4c", 0.0733, 0.2666, 0.4287], ["O", "4c", 0.0764, 0.7555, 0.4466], ["O", "4c", 0.1052, 0.1895, 0.8351], ["O", "4c", 0.1181, 0.7768, 0.0165], ["O", "4c", 0.1282, 0.6139, 0.7291], ["O", "4c", 0.1497, 0.2128, 0.3777], ["O", "4c", 0.1525, 0.7272, 0.3924], ["O", "4c", 0.1559, 0.3711, 0.0839], ["O", "4c", 0.1918, 0.3157, 0.819], ["O", "4c", 0.195, 0.7467, 0.9577], ["O", "4c", 0.198, 0.9095, 0.6251], ["O", "4c", 0.2317, 0.7313, 0.3422], ["O", "4c", 0.2329, 0.2142, 0.3064]], "relaxed_in": "r²SCAN", "starting_structure": "a calculated one from the Materials Project"}, "ground_state": {"method": "r²SCAN", "program": "our DFT code", "energy_above_hull_meV_per_atom": 1, "magnetic_order": "none"}, "notes_on_the_results": {"notes": ["VASP then ran HSE06 on four of the defect's structures and on the perfect cell, with the atoms held. Those are the states that were stable in r²SCAN or might become so, and the hybrid hasn't tested any other charge. The valence-band top is the perfect cell's highest level, moved by r²SCAN's step from its k-point to the true top, and the gap of 3.6 eV is HSE06's by our DFT code. These values leave out spin–orbit coupling, which narrows the ground state's gap by 0.10 eV.", "As the Fermi level rises through the gap, the defect's charge goes from 0 to −2. (0/−2) lies 1.22 eV above the valence-band top and 2.41 eV below the conduction-band bottom. It takes more than one electron at once (negative U), and there the charge −1 lies 0.10 eV higher. No positive state was found to be stable in the gap.", "Counting from the valence-band top, the study from r²SCAN's energies, in the same gap, has (0/−2) at 1.30 eV.", "At a charge of −2, it has 3 Bi at 2.17 to 2.38 Å and 1 O at 2.59 Å. At a charge of 0, it has 3 Bi at 2.07 to 2.47 Å, and one O atom has moved 1.3 Å towards it.", "No run was made at a positive charge, since the search stops where PBEsol shows no level of the defect's own for more holes, so such a state isn't ruled out.", "The remaining notes are on the crystal's structure and ground state.", "Without spin–orbit coupling, a wide gap in r²SCAN of an oxide of Bi is typically within about 10% of the measured edge of absorption."]}, "run_times": {"this_property": ["Our DFT code, r²SCAN single point (55 atoms, 60 k-points): 52 s on 16 vCPUs (AMD EPYC).", "Our DFT code, HSE06 single point with band energies (55 atoms, 15 k-points, bands at 6 k-points): 11 min on 32 vCPUs (AMD EPYC).", "Our DFT code, r²SCAN single point with band energies (55 atoms, 25 k-points, bands at 4 k-points): 28 s on 16 vCPUs (AMD EPYC).", "Our DFT code, r²SCAN DFPT Γ-point phonons, permittivity and Born charges with their ground state (55 atoms, 25 k-points, further k-points of its own for the field's response): 16 min on 16 vCPUs (AMD EPYC).", "pydefect, finite-size charge corrections, 16 runs: 2 to 14 s each on 4 vCPUs, summing to 82 s.", "Its runs, timed or not, include those on the perfect crystal, and the semilocal search for the defect's structures."]}}